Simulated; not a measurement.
{"formula": "AgRh(SO4)2", "space_group": "C2/m", "property": "surface energy and band edges", "of": {"face": "(0 0 1)", "termination": "half a plane of Ag, with O at 0.82 Å beneath it as cut"}, "method": {"name": "r²SCAN on a slab, with HSE06 for the band edges that are marked so", "program": "dft", "known_error": "In our tests on ten faces, ionisation energies were on average 0.4 eV off in HSE06 and 0.8 in r²SCAN, and up to 1.1 and 1.7 too low (MgO), and seven faces' affinities 0.3 and 0.4 eV off on average, and up to 0.9 and 1.2; the surface energy is untested."}, "notes": ["The cut leaves half of one plane on each side, and a face that ends in a whole plane can have very different values.", "The cut breaks 14.6 Ag–O (2.47 to 2.54 Å) bonds per nm², for the two new faces together.", "The slab is bare and stoichiometric. A learned potential (PET-OMat) chose its cut and starting positions, from which r²SCAN relaxed it, with its middle held. A reconstruction may have been missed.", "The remaining notes are on the crystal's structure and ground state.", "r²SCAN puts Cu's and Ag's filled d levels too high, so such a compound's gap is typically 0.8 to 1.5 eV too narrow, and can close."], "structure": {"cell": {"a": 7.941, "b": 5.17, "c": 7.276, "beta": 93.01}, "sites": [["Ag", "2a", 0, 0, 0], ["Rh", "2c", 0, 0, 0.5], ["S", "4i", 0.3664, 0, 0.7134], ["O", "4i", 0.2534, 0, 0.5452], ["O", "4i", 0.2878, 0, 0.8874], ["O", "8j", 0.0211, 0.2646, 0.2943]], "relaxed_in": "r²SCAN", "starting_structure": "a calculated one from the Materials Project", "slab": {"atoms": 72, "thickness_A": 21.8, "surface_cell": {"a": 4.74, "b": 8.71, "gamma": 84.0}}}, "values": {"surface_energy_J_per_m2": 0.4, "ionisation_energy_eV": 5.56, "electron_affinity_eV": 3.96, "ionisation_energy_hse06_eV": 6.58, "electron_affinity_hse06_eV": 3.49, "gap_at_face_eV": 1.6, "tensile_surface_stress_averaged_over_directions_N_per_m": 0.0, "outer_atoms_move_out_from_slab_middle_A": {"Ag": -0.28}}, "ground_state": {"method": "r²SCAN", "program": "dft", "energy_above_hull_meV_per_atom": 0, "magnetic_order": "none"}, "run_times": {"this_property": ["The learned potential PET-OMat, first guess at the structure, which DFT may not use (12 atoms): 7 s on 4 vCPUs (Intel Xeon).", "The learned potential PET-OMat, screening and relaxations of candidate slabs, 3 runs (at most 128 atoms): from 66 s (1 face) to 9.1 min (12 faces) on 16 vCPUs, summing to 13 min.", "r²SCAN relaxation in a fixed cell, 6 runs (cell with vacuum): from 49 s (72 atoms, 8 k-points, 7 steps) to 1.7 min (60 atoms, 20 k-points, 8 steps) on 16 vCPUs (Intel Xeon), summing to 6.5 min.", "r²SCAN single point, 10 runs: from 16 s (24 atoms, 60 k-points) to 77 s (60 atoms, 24 k-points, cell with vacuum) on 16 vCPUs (Intel Xeon), summing to 6.4 min.", "r²SCAN single point, 2 runs (12 atoms): 19 s (192 k-points) and 27 s (234 k-points) on 4 vCPUs (Intel Xeon).", "r²SCAN single point with band energies, 3 runs (cell with vacuum): from 70 s (72 atoms, 15 k-points, bands at 29 k-points) to 85 s (72 atoms, 18 k-points, bands at 18 k-points) on 16 vCPUs (Intel Xeon), summing to 3.8 min.", "r²SCAN single point with band energies, 2 runs (12 atoms, bands at 1 k-point): 8 s (64 k-points) and 8 s (48 k-points) on 4 vCPUs (Intel Xeon).", "HSE06 single point with band energies (12 atoms, 64 k-points, bands at 5 k-points): 37 s on 16 vCPUs (Intel Xeon).", "HSE06 single point, 3 runs (cell with vacuum): from 2.1 min (48 atoms, 6 k-points) to 4.2 min (48 atoms, 8 k-points) on 16 vCPUs (Intel Xeon), summing to 8.9 min.", "Together these used 10 vCPU-hours.", "These runs were for 3 cuts of its faces together."]}}